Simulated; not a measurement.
{"formula": "FeAsS", "space_group": "P2_1/c", "property": "dielectric response", "method": {"name": "r²SCAN perturbation theory, at 0 K", "program": "dft", "known_error": "In our tests against measurements, in r²SCAN, electronic permittivities over 5, in transition metals' compounds, were typically 16% too high (12 crystals), and static ones from 20 to 40 were 16% off (20, mostly measured at room temperature)."}, "notes": ["In our tests on crystals that have gaps under 1.5 eV and no Pb or Bi, the electronic permittivity was up to 40% off.", "The indices and the reflectance, at normal incidence, hold well below the gap and above the vibrations, and the polarisability is by Clausius and Mossotti's relation. A single permittivity is a mean over directions, and the single index and the reflectance follow from the mean electronic permittivity. The principal indices are listed lowest first, and the birefringence is their spread.", "Tensors have x along a and y in the plane of a and b, and a Born tensor is that of the atom at its site's listed position, with a row for each direction of the field.", "The listed frequencies are harmonic, at Γ and transverse, with each degenerate set given once. Stability away from Γ wasn't calculated."], "caution": "Some of these results are doubtful; see the notes after them.", "structure": {"cell": {"a": 5.697, "b": 5.643, "c": 5.714, "beta": 111.72}, "sites": [["Fe", "4e", 0.2126, 0.0087, 0.2038], ["As", "4e", 0.3527, 0.6304, 0.1288], ["S", "4e", 0.1523, 0.1304, 0.8225]], "relaxed_in": "r²SCAN", "starting_structure": "a measured one from the Crystallography Open Database"}, "values": {"static_permittivity": 30.4, "electronic_permittivity": 21.1, "ionic_permittivity": 9.37, "refractive_index": 4.59, "principal_refractive_indices": [4.513, 4.604, 4.646], "birefringence": 0.133, "reflectance_below_the_gap": 0.412, "electronic_polarisability_Å3_per_formula_unit": 8.86, "static_permittivity_tensor": [[29.4, 0, 0.8], [0, 29.3, 0], [0.8, 0, 32.6]], "electronic_permittivity_tensor": [[20.5, 0, 0.4], [0, 21.2, 0], [0.4, 0, 21.5]], "born_charges_e": [{"site": "Fe", "mean": -5.55, "tensor": [[-5.55, -0.13, -0.14], [-0.37, -5.14, 0.47], [-0.03, 0.06, -5.95]]}, {"site": "As", "mean": 3.14, "tensor": [[3.07, 0.12, 0.37], [0.08, 2.86, -0.22], [-0.18, 0.15, 3.48]]}, {"site": "S", "mean": 2.41, "tensor": [[2.48, 0.21, -0.22], [0.26, 2.28, -0.42], [0.21, -0.34, 2.47]]}], "infrared_active_frequencies_cm-1": [183, 185, 223, 244, 264, 267, 281, 282, 294, 356, 371, 372, 374, 448, 449], "permittivity_that_each_adds": [0.14, 0.0, 0.11, 1.85, 0.17, 1.1, 1.83, 0.18, 0.06, 0.01, 0.19, 0.63, 1.67, 0.96, 0.47], "other_optical_frequencies_cm-1": [149, 154, 186, 188, 211, 212, 260, 272, 278, 293, 331, 342, 353, 355, 360, 395, 415, 452], "highest_polar_longitudinal_frequency_cm-1": 484}, "ground_state": {"method": "r²SCAN", "program": "dft", "energy_above_hull_meV_per_atom": 5, "magnetic_order": "none"}, "notes_on_the_results": {"notes": ["The k-mesh may be coarse for the vibrations. It wasn't refined further, since a small error in their forces would change the static permittivity by under 4%.", "The least direct gap is only 1.00 eV in r²SCAN, whose gaps are usually too narrow, so the electronic permittivity and the figures that follow from it may be too large. In our tests r²SCAN's ε∞ was 7% above measurement in GaAs, but 29% in Cu₂O, whose band edge has d states.", "Of the 9.37 that the ions add to the mean permittivity, 1.85 comes from the vibration at 244 cm⁻¹ (kinetic energy 53% As, 32% Fe and 15% S), 1.83 from that at 281 cm⁻¹ (53% As and 38% Fe) and 1.67 from that at 374 cm⁻¹ (68% S and 31% Fe). The lowest vibration that adds 0.1 or more is at 183 cm⁻¹ (86% As), and adds 0.14. The polar vibrations' mean frequency, weighted by what each adds and taken over inverse squares, is 297 cm⁻¹.", "The lowest optical vibration's kinetic energy is 79% As and 11% S, and the highest one's 92% S.", "The structure's symmetry forbids piezoelectricity.", "The remaining notes are on the crystal's structure and ground state.", "At its size, the gap in r²SCAN is typically 20 to 40% too narrow, by our tests, and can be under half the real one."]}, "run_times": {"this_property": ["r²SCAN DFPT Γ-point phonons, permittivity and Born charges with their ground state (12 atoms, 150 k-points, further k-points of its own for the field's response): 57 s on 16 vCPUs (AMD EPYC)."]}}